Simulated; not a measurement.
{"formula": "Ge2SiAs3", "space_group": "C2/m", "property": "point defect", "of": {"defect": "As vacancy", "site": ["As", "4i", 0.3428, 0, 0.9547]}, "method": {"name": "DD-RSH-CAM supercell at one k-point, with the atoms held where r²SCAN+rVV10 left them after a search in PBEsol, and corrected for its size", "program": "VASP 6.6.1, with our DFT code for the band gap and the permittivities, our DFT code for the step to the valence-band top, and pydefect 0.10.1 for the correction", "known_error": "This sort of defect wasn't checked systematically, but donors' levels deeper than 0.1 eV were 0.4 eV from measured ones on average, and anion vacancies' 0.2 eV. Any check of this hybrid's levels against measurement, here or in the notes, used r²SCAN's step from the supercell's highest filled level to the valence-band top. None was repeated with the hybrid's own step, which is used here. That step is calculated in our DFT code, and is taken to be the same in VASP."}, "notes": ["Charges from +3 to −3 were calculated, in a supercell of 48 atoms whose images lie 9.8 Å apart. There, at one mean-value k-point, away from Γ, VASP relaxed 23 defect structures with PBEsol, and then, with r²SCAN+rVV10, the best at each charge that the defect held. A relaxation stops, often at its first step in the second functional, once it is predicted to gain under 4 meV more in the first or 8 meV in the second, and that gain is counted. One that runs out of steps may have up to 50 meV left. The size correction (after Kumagai and Oba) uses a static permittivity of 10.0 to 13.4 by axis. Of three sites it is on the one that is lowest at a charge of +1, by 0.02 and 0.43 eV in PBEsol. Its other charges were started only there, and on another site its levels may differ."], "caution": "Some of these results are doubtful; see the notes after them.", "values": {"host_band_gap_eV": 1.11, "stable_charges": [1, 0, -1, -2], "transition_levels": [{"charges": "+1/0", "above_valence_band_eV": 0.03, "below_conduction_band_eV": 1.08}, {"charges": "0/-1", "above_valence_band_eV": 0.46, "below_conduction_band_eV": 0.65}, {"charges": "-1/-2", "above_valence_band_eV": 0.93, "below_conduction_band_eV": 0.18}]}, "structure": {"cell": {"a": 16.115, "b": 3.741, "c": 9.607, "beta": 104.11}, "sites": [["Ge", "4i", 0.0685, 0, 0.0895], ["Ge", "4i", 0.2598, 0, 0.7049], ["Si", "4i", 0.371, 0, 0.5799], ["As", "4i", 0.0385, 0, 0.3313], ["As", "4i", 0.3406, 0, 0.3256], ["As", "4i", 0.3428, 0, 0.9547]], "relaxed_in": "r²SCAN+rVV10", "starting_structure": "a calculated one, made by putting other elements into a structure from the Materials Project or the Crystallography Open Database and relaxing it with the learned potential PET-OMat"}, "ground_state": {"method": "r²SCAN+rVV10", "program": "our DFT code", "energy_above_hull_meV_per_atom": 4, "magnetic_order": "none"}, "notes_on_the_results": {"notes": ["VASP then ran DD-RSH-CAM on five of the defect's structures and on the perfect cell, with the atoms held. Those are the states that were stable in r²SCAN or might become so, and the hybrid hasn't tested any other charge. The valence-band top is the perfect cell's highest level, moved by DD-RSH-CAM's own step from its k-point to the true top, and the gap of 1.1 eV is DD-RSH-CAM's by our DFT code. The step from the perfect cell's highest filled level to the valence-band top is 0.62 eV, by two DD-RSH-CAM runs in our DFT code on r²SCAN+rVV10's structures: the perfect supercell at its one k-point, and the crystal's own cell on a k-mesh. Having only one k-point shifts that level, usually downwards through the exact exchange, and counting the step from it cancels that error. DD-RSH-CAM's share of exact exchange falls from 100% at short range to 9% at long range, which is the inverse of the crystal's electronic permittivity, and is half way between at 0.4 Å.", "As the Fermi level rises through the gap, the defect's charge goes from +1 to 0, then −1, then −2. (+1/0) lies 0.03 eV above the valence-band top and 1.08 eV below the conduction-band bottom. (0/−1) lies 0.46 eV above the valence-band top and 0.65 eV below the conduction-band bottom. (−1/−2) lies 0.93 eV above the valence-band top and 0.18 eV below the conduction-band bottom.", "Counting from the valence-band top, the study from r²SCAN+rVV10's energies, in HSE06's gap of 1.1 eV, has (0/−1) at 0.36 eV; (−1/−2) at 0.83 eV. That puts (0/−1) 0.74 eV and (−1/−2) 0.27 eV below HSE06's conduction-band bottom.", "At a charge of +1, its 3 nearest Ge (at first 2.45 Å away) move about 0.1 Å inwards. At a charge of 0, with one unpaired electron and 48% of the atoms' spin on one Ge, its 3 nearest Ge (at first 2.45 Å away) move by up to 0.2 Å inwards. At a charge of −1, its 3 nearest Ge (at first 2.45 Å away) move by 0.1 to 0.5 Å inwards, and 3 atoms have between them formed 2 Ge–Ge bonds of 2.78 to 2.85 Å. At a charge of −2, with one unpaired electron and 64% of the atoms' spin on two Ge and two As, its 3 nearest Ge (at first 2.45 Å away) move about 0.3 Å inwards.", "That near the conduction-band bottom, and at so high a charge, (−1/−2) may not lie in the gap at all, given the error of the correction for the cell's size.", "In r²SCAN another spin lay about as low at a charge of −1. The hybrid wasn't run with that spin, so such a charge may be more stable than it seems here.", "The level (+1/0) lies so near the valence-band top that the charge +1 may not be stable.", "The remaining notes are on the crystal's structure and ground state.", "At its size, the gap in r²SCAN+rVV10 is typically 20 to 40% too narrow, by our tests, and can be under half the real one."]}, "run_times": {"this_property": ["Our DFT code, r²SCAN DFPT permittivity and Born charges with their ground state (12 atoms, 96 k-points, 432-point k-mesh for the density and further k-points of its own for the field's response): 2.2 min on 16 vCPUs (AMD EPYC).", "Our DFT code, RPA@r²SCAN dielectric matrix at one q-point with its ground state (12 atoms, 3 k-points, 1,172 empty bands, 150 eV screening cutoff): 25 s on 16 vCPUs (Intel Xeon).", "Our DFT code, DD-RSH-CAM single point (12 atoms, 60 k-points): 2.1 min on 16 vCPUs (Intel Xeon).", "Our DFT code, DD-RSH-CAM's screened stand-in single point with band energies (12 atoms, 60 k-points, bands at 6 k-points): 4.4 min on 16 vCPUs (Intel Xeon).", "Our DFT code, r²SCAN single point, 2 runs (12 atoms): 9 s (36 k-points) and 20 s (144 k-points) on 4 vCPUs (AMD EPYC).", "Our DFT code, r²SCAN single point with band energies (12 atoms, 96 k-points, bands at 140 k-points): 13 s on 16 vCPUs (AMD EPYC).", "Our DFT code, r²SCAN single point with band energies, 2 runs (12 atoms, 96 k-points): 17 s (bands at 14 k-points) and 18 s (bands at 15 k-points) on 4 vCPUs (AMD EPYC).", "Our DFT code, HSE06 single point with band energies (12 atoms, 60 k-points, bands at 6 k-points): 4.5 min on 16 vCPUs (Intel Xeon).", "Our DFT code, r²SCAN single point with band energies (12 atoms, 81 k-points, bands at 4 k-points): 16 s on 4 vCPUs (Intel Xeon).", "Our DFT code, r²SCAN DFPT Γ-point phonons, permittivity and Born charges with their ground state (12 atoms, 96 k-points, 432-point k-mesh for the density and further k-points of its own for the field's response): 5.2 min on 16 vCPUs (Intel Xeon).", "pydefect, finite-size charge corrections, 29 runs: 2 to 4 s each on 4 vCPUs, summing to 66 s.", "Our DFT code, DD-RSH-CAM single point of the perfect supercell for the step to the valence-band top (48 atoms, 1 k-point): 14 s on 16 vCPUs (Intel Xeon).", "Our DFT code, DD-RSH-CAM single point with band edges for the step to the valence-band top (12 atoms, 84 k-points): 26 s on 16 vCPUs (Intel Xeon).", "Its runs, timed or not, include those on the perfect crystal, and the semilocal search for the defect's structures."]}}